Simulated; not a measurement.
{"material": "amorphous SiO₂/largely crystalline HfO₂ with an oxide layer of 50% Be and 50% Tm", "family": "dipole layers between amorphous silica and largely crystalline hafnia", "design": {"dopant": "Be", "codopant": "Tm", "share": 50}, "added_cations_1e14_per_cm2": {"Be": 3.63, "Tm": 3.63}, "method": "Learned potentials made this structure. NEP89 quenched the two films, and PET-MAD relaxed them, and then, with every mass set to 25 u, melted the middle of the stack at 5000 K, held it at 3200 K for 4.5 ps, cooled it to 1400 K in 9 ps and then to 100 K, and relaxed it. r²SCAN in our DFT code at 500 eV (PAW, Γ point, dipole correction) then relaxed it for up to 12 steps, towards 0.12 eV/Å. Atoms tagged 0 stayed where the potentials put them, and those tagged 2 moved as one body. The undoped stacks' and crystalline oxides' values were calculated beforehand in our DFT code, with the same PAW files. A threshold shift is the vacuum step of a blank, which is the same stack with a layer of HfO₂, less this stack's. The learned potential is poor for open 4f shells, so it melted Lu in place of Tm, and only the DFT relaxation tells the two apart. There Tm is trivalent, with its 4f electrons held in the core, so their levels are left out of the gap.", "check_against_measurements": "This method missed its check: for six elements, differences between mean shifts were 0.32 V off, where 0.25 was allowed and predicting no change gives 0.44. That supports a large change's direction, and not its size. The other quantities are unchecked. No measured shift was compared for Be. No measured shift was compared for Tm.", "limits": "There is no silicon channel, gate metal or fixed charge, and the layer was put at the interface by hand. The potentials have no explicit long-range electrostatics. PET-MAD's energies favour large dipoles more than r²SCAN's do, so it probably exaggerates differences between layers. The slab's free faces can set its gap. The melt's height is fixed by an assumed volume for each oxide, which the added thickness mostly repeats.", "note": "This is one small glass. Its step scatters from glass to glass by 0.6 to 1.2 V, depending on the layer, so only the mean of many is a prediction. A state's shares are as our DFT code divides it among the atoms, and another division would give other shares.", "caution": "Some of these results are doubtful; see the notes after them.", "zero_of_the_shifts": "The blank only adds HfO₂ to HfO₂, which should shift nothing, yet its vacuum step lies 0.26 ± 0.05 V from that of the stack with no layer, for an unknown cause. So the zero of these shifts is unsure by about that much, and those from the blank were mostly more negative than the measured ones. This layer's mean shift is negative from the blank and positive from the stack with no layer, so the calculation doesn't show which way it moves a threshold.", "threshold_shift_of_all_cells_V": {"mean": -0.06, "standard_error": 0.083, "cells": 127, "mean_from_the_stack_with_no_layer": 0.203}, "r2SCAN": {"vacuum_step_hafnia_less_silica_eV": -1.949, "slab_gap_eV": 3.89, "highest_filled_state_shares": {"O": 0.95, "Si": 0.04, "Hf": 0.0, "Be": 0.0, "Tm": 0.02}, "lowest_empty_state_shares": {"O": 0.39, "Si": 0.0, "Hf": 0.61, "Be": 0.0, "Tm": 0.0}, "threshold_shift_V": 0.659, "largest_force_left_eV_per_angstrom": 0.229, "dopants": {"Be": {"effective_coordination_number": 3.18, "oxygen_bond_angstrom": 1.568, "share_of_its_oxygens_on_Si": 0.54, "share_of_its_oxygens_on_Hf": 0.54}, "Tm": {"effective_coordination_number": 5.88, "oxygen_bond_angstrom": 2.238, "share_of_its_oxygens_on_Si": 0.38, "share_of_its_oxygens_on_Hf": 0.71}}, "Si_O_Si_bridges": 41, "oxygens_on_one_Si": 14, "O_O_bonds": 0}, "structure_from_the_learned_potentials": {"cell_angstrom": [10.5, 10.5, 28.0], "elements": "O O O Si O Si Si Si Si O O O Si O O Si O O Si O Si O O Si O Si O Si O Si O O O O O Si O O Si O Si O O O O O O Si O O O O O O O Si O Si Si Si Si O Si O O O O O Si O O O O Hf O Hf Hf O O O O O O O O O Hf Hf O O O Hf O Hf O O O O Hf O Hf O O O Hf O Hf Hf O O O O Hf Hf Hf O Hf Hf O Hf O O O Hf Hf Hf O O O Hf O Hf O O O O O O O O Hf O O O O Be O O Be O O O Tm Tm Be O O Tm O Be Tm O", "tags": "101001111001011111000011000010001111110101010010000100011110101101010100221221221222211121211122222122112111212212211112111122121221112121111222111111111111111111", "positions_angstrom": [[2.4, 5.132, 10.7], [8.64, 5.703, 7.582], [2.09, 9.758, 9.033], [5.654, 4.928, 6.772], [6.681, 10.021, 8.882], [6.145, 1.002, 9.136], [0.377, 2.745, 15.618], [0.777, 8.061, 11.922], [1.56, 4.778, 9.381], [6.353, 4.644, 8.218], [8.553, 8.902, 7.464], [2.478, 5.431, 14.501], [1.719, 0.686, 8.563], [8.407, 2.599, 14.197], [9.48, 4.549, 12.536], [8.2, 7.542, 11.3], [4.993, 0.815, 10.24], [1.552, 2.46, 12.284], [2.967, 1.622, 5.994], [2.766, 3.223, 5.683], [8.082, 9.222, 8.961], [2.188, 3.916, 8.052], [8.943, 10.164, 10.008], [0.683, 2.41, 10.886], [8.873, 7.211, 5.435], [7.969, 4.474, 8.429], [9.904, 9.843, 5.423], [2.728, 4.519, 6.636], [1.669, 3.192, 16.673], [0.227, 0.651, 5.964], [0.451, 7.987, 6.804], [4.494, 1.259, 5.5], [9.721, 1.84, 11.182], [7.458, 8.632, 12.227], [8.345, 4.464, 9.979], [2.715, 8.375, 9.449], [1.476, 1.613, 9.791], [7.602, 0.92, 12.203], [8.563, 2.838, 6.041], [2.92, 0.285, 11.591], [8.208, 5.837, 6.011], [7.4, 1.792, 9.795], [2.876, 1.287, 7.588], [8.117, 5.036, 15.153], [8.455, 3.114, 7.655], [5.592, 3.574, 5.907], [7.573, 6.126, 11.761], [9.53, 8.482, 6.25], [0.432, 0.506, 7.579], [6.58, 5.996, 5.964], [1.726, 0.815, 5.302], [1.703, 7.884, 10.611], [4.114, 5.325, 6.898], [0.811, 6.047, 8.59], [7.326, 1.817, 5.626], [6.131, 8.622, 13.135], [7.07, 3.572, 12.176], [4.259, 10.14, 11.105], [7.293, 2.237, 13.129], [1.43, 6.865, 7.338], [8.423, 1.006, 10.792], [1.761, 5.754, 6.187], [8.169, 4.628, 11.58], [0.422, 3.855, 10.181], [8.563, 4.352, 5.355], [0.634, 1.246, 15.161], [5.712, 1.647, 7.739], [4.127, 8.765, 10.195], [5.797, 2.002, 6.168], [7.888, 7.812, 9.732], [2.737, 7.598, 7.969], [9.898, 2.016, 5.66], [8.18, 3.097, 20.885], [9.654, 10.096, 22.27], [2.98, 0.538, 14.149], [9.656, 3.096, 22.27], [1.817, 8.346, 21.166], [6.798, 6.647, 16.785], [0.45, 4.844, 22.637], [2.93, 6.596, 20.882], [4.616, 1.87, 15.971], [5.651, 6.598, 20.688], [8.509, 1.348, 22.698], [3.258, 4.846, 22.696], [8.178, 6.6, 20.886], [1.75, 6.422, 17.106], [3.129, 4.994, 16.356], [0.909, 9.762, 14.714], [0.449, 8.347, 22.64], [4.212, 8.388, 18.675], [5.65, 10.097, 20.689], [5.573, 3.039, 18.568], [6.66, 5.007, 18.929], [0.361, 6.396, 18.555], [0.403, 3.096, 20.682], [5.698, 1.346, 22.645], [2.932, 3.097, 20.881], [8.509, 8.349, 22.698], [4.404, 3.095, 22.272], [6.833, 10.414, 16.933], [7.067, 1.348, 21.174], [3.257, 1.347, 22.695], [1.597, 9.992, 16.976], [9.736, 8.93, 15.104], [7.069, 4.848, 21.172], [6.775, 8.36, 18.942], [5.579, 6.808, 18.475], [0.362, 10.247, 18.61], [0.401, 10.095, 20.683], [5.485, 7.188, 13.369], [0.401, 6.597, 20.683], [8.51, 4.849, 22.697], [4.844, 0.216, 14.776], [7.065, 8.348, 21.175], [1.819, 4.845, 21.166], [1.638, 1.388, 18.931], [2.803, 8.246, 17.14], [8.203, 1.343, 17.536], [6.388, 9.271, 14.619], [4.401, 10.096, 22.273], [1.303, 8.32, 18.92], [9.707, 2.74, 16.786], [9.574, 4.679, 18.574], [8.126, 5.072, 17.176], [1.818, 1.347, 21.166], [9.654, 6.597, 22.269], [9.288, 6.886, 17.423], [5.698, 4.846, 22.642], [4.103, 4.108, 17.913], [4.402, 6.595, 22.272], [5.653, 3.096, 20.688], [5.501, 10.089, 18.442], [5.082, 9.758, 12.526], [9.258, 9.995, 17.547], [3.256, 8.346, 22.694], [4.404, 1.301, 18.609], [0.449, 1.348, 22.637], [4.825, 4.334, 15.183], [7.113, 3.126, 17.228], [6.886, 1.281, 19.086], [0.377, 3.117, 18.59], [2.929, 10.097, 20.882], [8.178, 10.098, 20.885], [5.697, 8.346, 22.647], [4.264, 6.662, 16.75], [5.202, 2.883, 15.018], [9.619, 1.49, 18.981], [9.782, 7.607, 11.51], [9.101, 4.04, 14.132], [5.855, 1.937, 13.905], [2.27, 8.21, 15.11], [0.16, 3.931, 14.595], [1.279, 4.746, 12.632], [8.169, 8.583, 16.391], [2.434, 1.114, 12.723], [0.814, 9.449, 12.746], [1.265, 6.904, 12.962], [6.115, 5.897, 14.825], [1.545, 4.757, 19.102], [2.091, 6.909, 14.261], [2.916, 1.281, 17.078], [4.192, 9.873, 16.595]]}, "structure_after_r2SCAN": {"cell_angstrom": [10.5, 10.5, 28.0], "elements": "O O O Si O Si Si Si Si O O O Si O O Si O O Si O Si O O Si O Si O Si O Si O O O O O Si O O Si O Si O O O O O O Si O O O O O O O Si O Si Si Si Si O Si O O O O O Si O O O O Hf O Hf Hf O O O O O O O O O Hf Hf O O O Hf O Hf O O O O Hf O Hf O O O Hf O Hf Hf O O O O Hf Hf Hf O Hf Hf O Hf O O O Hf Hf Hf O O O Hf O Hf O O O O O O O O Hf O O O O Be O O Be O O O Tm Tm Be O O Tm O Be Tm O", "tags": "101001111001011111000011000010001111110101010010000100011110101101010100221221221222211121211122222122112111212212211112111122121221112121111222111111111111111111", "positions_angstrom": [[2.548, 5.233, 10.571], [8.64, 5.703, 7.582], [2.191, 9.798, 9.036], [5.654, 4.928, 6.772], [6.681, 10.021, 8.882], [6.115, 0.991, 9.138], [0.48, 2.708, 15.203], [0.626, 8.061, 11.725], [1.623, 4.812, 9.341], [6.353, 4.644, 8.218], [8.553, 8.902, 7.464], [2.668, 5.588, 14.128], [1.719, 0.686, 8.563], [8.817, 2.574, 13.991], [9.585, 4.624, 12.377], [8.094, 7.507, 11.197], [4.907, 0.82, 10.196], [1.654, 2.567, 12.238], [2.967, 1.622, 5.994], [2.766, 3.223, 5.683], [8.082, 9.222, 8.961], [2.188, 3.916, 8.052], [8.968, 10.138, 9.997], [0.744, 2.437, 10.886], [8.873, 7.211, 5.435], [7.969, 4.474, 8.429], [9.904, 9.843, 5.423], [2.728, 4.519, 6.636], [1.778, 3.186, 16.279], [0.227, 0.651, 5.964], [0.451, 7.987, 6.804], [4.494, 1.259, 5.5], [9.756, 1.883, 11.109], [7.375, 8.631, 12.08], [8.363, 4.463, 9.966], [2.719, 8.371, 9.437], [1.508, 1.617, 9.792], [7.704, 0.92, 12.199], [8.563, 2.838, 6.041], [2.867, 0.307, 11.748], [8.208, 5.837, 6.011], [7.378, 1.77, 9.821], [2.876, 1.287, 7.588], [8.254, 5.019, 14.795], [8.455, 3.114, 7.655], [5.592, 3.574, 5.907], [7.495, 6.093, 11.786], [9.53, 8.482, 6.25], [0.432, 0.506, 7.579], [6.58, 5.996, 5.964], [1.726, 0.815, 5.302], [1.578, 7.875, 10.451], [4.114, 5.325, 6.898], [0.811, 6.047, 8.59], [7.326, 1.817, 5.626], [6.031, 8.621, 12.964], [7.155, 3.626, 12.273], [4.174, 10.199, 11.131], [7.541, 2.244, 13.129], [1.43, 6.865, 7.338], [8.472, 1.003, 10.756], [1.761, 5.754, 6.187], [8.228, 4.645, 11.542], [0.53, 3.908, 10.212], [8.563, 4.352, 5.355], [0.834, 1.256, 14.627], [5.712, 1.647, 7.739], [4.063, 8.759, 10.314], [5.797, 2.002, 6.168], [7.77, 7.777, 9.645], [2.737, 7.598, 7.969], [9.898, 2.016, 5.66], [8.133, 3.09, 20.422], [9.607, 10.089, 21.806], [3.421, 1.066, 14.197], [9.609, 3.089, 21.806], [1.77, 8.339, 20.703], [6.648, 6.545, 16.245], [0.403, 4.837, 22.174], [2.883, 6.589, 20.419], [4.818, 2.119, 16.124], [5.604, 6.591, 20.225], [8.462, 1.341, 22.235], [3.21, 4.839, 22.233], [8.131, 6.592, 20.423], [1.651, 6.435, 16.64], [3.165, 5.064, 15.982], [0.682, 9.71, 14.419], [0.402, 8.34, 22.177], [4.106, 8.363, 18.341], [5.602, 10.09, 20.226], [5.452, 2.97, 18.036], [6.755, 5.049, 18.524], [0.297, 6.377, 18.103], [0.356, 3.089, 20.218], [5.651, 1.339, 22.182], [2.885, 3.09, 20.418], [8.462, 8.342, 22.235], [4.356, 3.088, 21.809], [6.654, 10.564, 16.455], [7.02, 1.341, 20.71], [3.209, 1.34, 22.232], [1.443, 10.0, 16.539], [9.542, 8.895, 14.84], [7.021, 4.84, 20.709], [6.686, 8.349, 18.369], [5.426, 6.67, 17.974], [0.247, 10.261, 18.182], [0.354, 10.088, 20.22], [5.302, 7.229, 13.079], [0.354, 6.59, 20.22], [8.463, 4.842, 22.234], [5.196, 0.29, 14.773], [7.018, 8.341, 20.712], [1.772, 4.838, 20.703], [1.573, 1.349, 18.464], [2.706, 8.268, 16.798], [8.177, 1.379, 17.149], [6.415, 9.126, 14.463], [4.354, 10.089, 21.81], [1.228, 8.324, 18.479], [9.873, 2.496, 16.388], [9.597, 4.631, 18.022], [8.048, 5.121, 16.811], [1.771, 1.34, 20.703], [9.607, 6.59, 21.806], [9.154, 6.922, 17.12], [5.651, 4.839, 22.179], [4.321, 4.593, 17.679], [4.354, 6.588, 21.809], [5.606, 3.089, 20.225], [5.362, 10.074, 18.098], [5.11, 9.902, 12.507], [9.081, 10.002, 17.21], [3.209, 8.339, 22.231], [4.248, 1.284, 18.339], [0.402, 1.34, 22.174], [4.921, 4.384, 14.875], [7.137, 3.159, 16.785], [6.806, 1.3, 18.637], [0.405, 3.093, 18.151], [2.882, 10.09, 20.419], [8.131, 10.09, 20.422], [5.65, 8.339, 22.184], [4.116, 6.81, 16.332], [5.418, 2.98, 15.035], [9.543, 1.511, 18.618], [9.672, 7.497, 11.323], [9.306, 4.137, 13.927], [6.218, 1.994, 14.065], [2.213, 8.341, 14.741], [0.342, 4.056, 14.381], [1.411, 4.846, 12.43], [7.926, 8.531, 16.157], [2.62, 1.335, 12.833], [0.564, 9.488, 12.45], [1.147, 6.969, 12.8], [6.302, 5.694, 14.059], [1.537, 4.754, 18.638], [2.156, 7.03, 13.945], [2.861, 1.243, 16.55], [4.138, 9.904, 16.318]]}, "notes_on_the_results": {"known_limit": "Where our DFT code holds a lanthanide's 4f shell in the core, it uses pslibrary's PAW files with an added f projector. That projector was set by agreement with VASP, so a repeat in VASP isn't wholly independent. "}, "run_times": ["melt and quench of 2 cells with the learned potential PET-MAD, 64 runs (162 atoms): 2,083 to 5,245 s each on 4 vCPUs (AMD EPYC, Intel Xeon).", "r²SCAN relaxation in our DFT code, 128 runs (162 atoms): 116 to 1,040 s each on 16 vCPUs (AMD EPYC, Intel Xeon).", "HSE06 single point in our DFT code, 4 runs (162 atoms): 441 to 1,067 s each on 16 vCPUs (AMD EPYC, Intel Xeon)."]}